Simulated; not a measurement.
{"formula": "IrSbTe", "space_group": "P2_13", "property": "point defect", "of": {"defect": "N on Te's site"}, "method": {"name": "HSE06 supercell at one k-point, with the atoms held where r²SCAN left them after a search in PBEsol, and corrected for its size", "program": "VASP 6.6.1, with our DFT code for the band gap and the permittivities, and pydefect 0.10.1 for the correction", "known_error": "Only two deep acceptors' levels were checked, which were 0.06 and 0.13 eV deeper than measured."}, "notes": ["Only the nearest neighbours are listed, so longer bonds may be left out."], "caution": "Some of these results are doubtful; see the notes after them.", "values": {"host_band_gap_eV": 1.26, "stable_charges": [3, 0, -1], "further_charges_may_be_stable": true, "transition_levels": [{"charges": "+3/0", "above_valence_band_eV": 0.04, "below_conduction_band_eV": 1.22}, {"charges": "0/-1", "above_valence_band_eV": 0.62, "below_conduction_band_eV": 0.64}]}, "structure": {"cell": {"a": 6.448}, "sites": [["Ir", "4a", 0.0021, 0.0021, 0.0021], ["Sb", "4a", 0.6268, 0.6268, 0.6268], ["Te", "4a", 0.3749, 0.3749, 0.3749]], "relaxed_in": "r²SCAN", "starting_structure": "a calculated one from the Materials Project"}, "ground_state": {"method": "r²SCAN", "program": "our DFT code", "energy_above_hull_meV_per_atom": 0, "magnetic_order": "none"}, "notes_on_the_results": {"notes": ["Charges from +3 to −1 were calculated, in a supercell of 48 atoms whose images lie 11.2 Å apart. There, at one mean-value k-point, away from Γ, VASP relaxed 13 defect structures with PBEsol, and then, with r²SCAN, the best at each charge that the defect held. A relaxation stops, often at its first step in the second functional, once it is predicted to gain under 4 meV more in the first or 8 meV in the second, and that gain is counted. One that runs out of steps may have up to 50 meV left. The size correction (after Kumagai and Oba) uses a static permittivity of 23.", "VASP then ran HSE06 on five of the defect's structures and on the perfect cell, with the atoms held. Those are the states that were stable in r²SCAN or might become so, and the hybrid hasn't tested any other charge. The valence-band top is the perfect cell's highest level, moved by r²SCAN's step from its k-point to the true top, and the gap of 1.3 eV is HSE06's by our DFT code. These values leave out spin–orbit coupling, which narrows the ground state's gap by 0.03 eV.", "As the Fermi level rises through the gap, the defect's charge goes from +3 to 0, then −1. (+3/0) lies 0.04 eV above the valence-band top and 1.22 eV below the conduction-band bottom. It takes more than one electron at once, but there the charge +2 lies 0.08 eV higher and +1 lies 0.05 eV higher, so near that a negative U isn't shown. (0/−1) lies 0.62 eV above the valence-band top and 0.64 eV below the conduction-band bottom.", "Counting from the valence-band top, the study from r²SCAN's energies, in the same gap, has (+3/+1) at 0.19 eV; (+1/0) at 0.25 eV; (0/−1) at 0.60 eV.", "At a charge of −1, it has 1 Sb at 2.17 Å and 3 Ir at 2.62 to 2.66 Å, where Te had 3 Ir at 2.69 Å and 1 Sb at 2.81 Å. At a charge of 0, with one unpaired electron and 66% of the atoms' spin on one N, it has 2 Ir at 2.27 to 2.32 Å and 1 Sb at 2.27 Å, where Te had 3 Ir at 2.69 Å and 1 Sb at 2.81 Å (of which 1 Ir is now 3.49 Å away), and lies 0.7 Å off the site. At a charge of +3, it has 2 Ir at 1.86 to 1.89 Å, where Te had 3 Ir at 2.69 Å and 1 Sb at 2.81 Å (of which 1 Ir is now 3.70 Å away and 1 Sb is now 3.37 Å away), and lies 1.0 Å off the site.", "That near the valence-band top, and at so high a charge, (+3/0) may not lie in the gap at all, given the error of the correction for the cell's size.", "Another form of this crystal is 4 meV per atom lower, so this one may be unstable to a distortion that this supercell can't hold.", "The remaining notes are on the crystal's structure and ground state.", "Without spin–orbit coupling, a narrow gap in r²SCAN of a compound of Sb, Te, Hg or Tl can be too wide as well as too narrow."]}, "run_times": {"this_property": ["Our DFT code, r²SCAN single point (12 atoms, 32 k-points): 9 s on 4 vCPUs (AMD EPYC).", "Our DFT code, HSE06 single point with band energies (12 atoms, 54 k-points, bands at 3 k-points): 92 s on 16 vCPUs (AMD EPYC).", "Our DFT code, r²SCAN single point with band energies (12 atoms, 5×5×5 k-mesh, bands at 4 k-points): 13 s on 4 vCPUs (AMD EPYC).", "Our DFT code, r²SCAN DFPT Γ-point phonons, permittivity and Born charges with their ground state (12 atoms, 5×5×5 k-mesh, further k-points of its own for the field's response): 53 s on 16 vCPUs (AMD EPYC).", "pydefect, finite-size charge corrections, 18 runs: 2 to 3 s each on 4 vCPUs, summing to 42 s.", "Its runs, timed or not, include those on the perfect crystal, and the semilocal search for the defect's structures."]}}